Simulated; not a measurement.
{"formula": "ScSb", "space_group": "Fm-3m", "property": "Bader charges", "method": {"name": "r²SCAN+rVV10, with Bader's analysis of the density", "program": "our DFT code", "known_error": "In our tests on over 100 crystals, our DFT code's and VASP's mean charges of an element differed by 0.01 e in the median, and by about 0.3 e at most, in perchlorates, where our DFT code's match a calculation with all the electrons."}, "notes": ["A Bader charge is not an oxidation state: in a salt it's usually smaller, and in an alloy it also counts how the atoms share the space.", "Our own script averages the atoms' charges, and gives any maximum of the density on a bond between two like atoms of a non-metal or metalloid to those atoms.", "Electrons between the atoms, as in an electride, count as an atom's unless the density has a maximum there.", "The values leave out spin–orbit coupling."], "values": {"mean_charges_e": {"Sc": 1.58, "Sb": -1.58}, "mean_basin_volumes_Å3": {"Sc": 12.2, "Sb": 38.1}}, "structure": {"cell": {"a": 5.86}, "sites": [["Sc", "4a", 0, 0, 0], ["Sb", "4b", 0.5, 0.5, 0.5]], "relaxed_in": "r²SCAN+rVV10", "starting_structure": "a measured one from the Crystallography Open Database"}, "ground_state": {"method": "r²SCAN+rVV10", "program": "our DFT code", "energy_above_hull_meV_per_atom": 0, "magnetic_order": "none"}, "run_times": {"this_property": ["Our DFT code, r²SCAN+rVV10 single point with Bader charges (2 atoms, 16×16×16 k-mesh): 5 s on 4 vCPUs (Intel Xeon)."]}}